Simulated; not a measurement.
{"case": "Ge in place of Al or Ga at the interface of Al₀.₂₅Ga₀.₇₅As on GaAs(001)", "method": "The results below are calculated by density functional theory, and not measured. Each follows the name of its functional. The learned potential PET-MAD relaxed 92 starting structures. From its lowest and displacements of the best, r²SCAN in our DFT code (PAW, 500 eV, Gaussian smearing of 0.1 eV) relaxed 20 to 0.02 eV/Å on a shifted 3×3 k-mesh, and gave the listed sites' values on 7×7. The cell keeps the clean superlattice's size. HSE06, also in our DFT code, ran on the whole cell at r²SCAN's structures. Its value is its difference from r²SCAN on 2×2, added to r²SCAN's. Taking that on 2×2 with another shift instead moves the energies and shifts that are given by up to 0.01 eV. Band edges are the bulk crystal's in the same functional, placed in the cell by the potential at its atoms. For the lower density, only each region's lowest site, and any undistorted rival of a distorted one, were relaxed again by r²SCAN in a wider cell, with spin where they had it and values on 4×4. The meshes leave a change of under about 0.03 eV between the densities unresolved. A site has spin only where a moment is given. Nothing has spin–orbit coupling.", "check_against_measurements": "Eight partition energies, of B, P and As between Si or Ge and SiGe and of Be and Zn at junctions on GaAs and InP, were compared with values worked out from measured concentrations, after scaling to the measured alloy where that differed. r²SCAN had the preferred side right in all eight and missed them by 0.05 eV (root mean square), and HSE06 by 0.07 eV, against 0.12 eV for guessing no preference. Arsenic was tested only against Ge, and the values on Si are means over two ordered alloys, of which that with 25% Ge gave P no preference. No measurement tested the segregation energies to the interface itself, the shifts, the offsets, any interstitial, any other dopant or host, or any other sort of junction.", "numerical_checks": "In 13 cases at such junctions, r²SCAN single points in VASP came within 0.02 eV of our DFT code's for one segregation energy each and any shift, and a finer k-mesh moved those by up to 0.02 eV. A longer search found no lower site for that energy. In eight more, with Li, Na, Cu, Br, Tl, Pb, Sc and Cd, r²SCAN in VASP came within 0.03 eV.", "limits": "This is one ordered interface at 0 K, with one dopant atom in each cell. It has no steps, dislocations, vacancies, clusters or second phases, which can dominate a real sample, and nothing tests whether so much of the dopant would dissolve.", "interface": "Calculated figures here are r²SCAN's, unless another method is named. The cell is a coherent (001) superlattice of 28 Å of GaAs and 28 Å of Al₀.₂₅Ga₀.₇₅As, in the zinc-blende structure, at r²SCAN's lattice constant of GaAs (a = 5.667 Å). The Al₀.₂₅Ga₀.₇₅As has under 0.1% of strain. The Al₀.₂₅Ga₀.₇₅As is an ordered stand-in for the random alloy, in which every As has one Al and three Ga neighbours. Its cation planes are alternately half Al and pure Ga, and the boundary is taken at the plane of Ga before the first with Al. The atoms and the period were relaxed in r²SCAN from the ideal lattice's sites. No intermixed or stepped interface was tried, and there are no dislocations.", "definitions": "The segregation energy is that of the cell with Ge on the lowest site found at the interface, less that with it on the lowest found in one side's interior, both in place of Al or Ga. It is negative where the dopant prefers the interface, which reaches from about 3.5 Å under the boundary to 3.5 Å over it. The boundary is the height at which GaAs, below, meets Al₀.₂₅Ga₀.₇₅As. The energies in sites count from that lowest site at the interface. Every cell is neutral and has one dopant, so in an interior too the dopants form a sheet. Its carriers can pass to the other side, 1 to 2 nm away, so that reference isn't a bulk crystal's at a set Fermi level. The shift is the rise that the dopant gives to the bands of Al₀.₂₅Ga₀.₇₅As against those of GaAs, from the electrostatic potential at each side's deep atoms, followed along its slope to the boundary. Only one of the cell's two interfaces is doped. An offset is the edge of Al₀.₂₅Ga₀.₇₅As less that of GaAs. Sites that replace different atoms are compared at the chemical potentials that the crystals GaAs and AlGa₃As₄ set. It wasn't tried in place of As or as an interstitial, where it may lie lower.", "dopant_density_in_1e14_per_cm2": 1.56, "segregation_energy_eV": {"from the interior of GaAs": {"r2SCAN": -0.02, "HSE06": -0.02}, "from the interior of Al₀.₂₅Ga₀.₇₅As": {"r2SCAN": -0.01, "HSE06": -0.01}}, "band_offset_shift_eV": {"r2SCAN": null, "HSE06": null}, "lowest_site_at_the_interface": {"relaxed_in": "r2SCAN", "place": "the second atomic layer of Al₀.₂₅Ga₀.₇₅As", "sort": "in place of Ga", "height_over_the_boundary_A": 2.8, "neighbours": "4 As at 2.53 Å", "replaces_atom": 87}, "partition_energy_eV": {"inside Al₀.₂₅Ga₀.₇₅As less inside GaAs": {"r2SCAN": -0.02, "HSE06": -0.02}}, "band_offsets_eV": {"r2SCAN": {"clean": {"valence": -0.13, "conduction": 0.21}}, "HSE06": {"clean": {"valence": -0.13, "conduction": 0.19}}}, "at_a_lower_density_in_r2SCAN": {"dopant_density_in_1e14_per_cm2": 0.78, "segregation_energy_eV": {"from the interior of GaAs": 0.0, "from the interior of Al₀.₂₅Ga₀.₇₅As": 0.0}, "band_offset_shift_eV": null, "neighbours_at_the_interface": "4 As at 2.51 Å"}, "sites": [{"relaxed_in": "r2SCAN", "place": "the interior of GaAs", "sort": "in place of Ga", "height_over_the_boundary_A": -14.2, "neighbours": "4 As at 2.53 Å", "replaces_atom": 37, "counts_as_the_interface": false, "energy_eV": {"r2SCAN": 0.02, "HSE06": 0.02}}, {"relaxed_in": "r2SCAN", "place": "the seventh atomic layer of GaAs", "sort": "in place of Ga", "height_over_the_boundary_A": -8.5, "neighbours": "4 As at 2.53 Å", "replaces_atom": 53, "counts_as_the_interface": false, "energy_eV": {"r2SCAN": 0.02}}, {"relaxed_in": "r2SCAN", "place": "the third atomic layer of GaAs", "sort": "in place of Ga", "height_over_the_boundary_A": -2.8, "neighbours": "4 As at 2.53 Å", "replaces_atom": 69, "counts_as_the_interface": true, "energy_eV": {"r2SCAN": 0.05}, "band_offset_shift_eV": {"r2SCAN": null}}, {"relaxed_in": "r2SCAN", "place": "the first atomic layer of GaAs", "sort": "in place of Ga", "height_over_the_boundary_A": 0.0, "neighbours": "4 As at 2.53 Å", "replaces_atom": 77, "counts_as_the_interface": true, "energy_eV": {"r2SCAN": 0.02, "HSE06": 0.02}, "band_offset_shift_eV": {"r2SCAN": null, "HSE06": null}}, {"relaxed_in": "r2SCAN", "place": "the second atomic layer of Al₀.₂₅Ga₀.₇₅As", "sort": "in place of Al", "height_over_the_boundary_A": 2.8, "neighbours": "4 As at 2.53 Å", "replaces_atom": 85, "counts_as_the_interface": true, "energy_eV": {"r2SCAN": 0.05}, "band_offset_shift_eV": {"r2SCAN": null}}, {"relaxed_in": "r2SCAN", "place": "the second atomic layer of Al₀.₂₅Ga₀.₇₅As", "sort": "in place of Ga", "height_over_the_boundary_A": 2.8, "neighbours": "4 As at 2.53 Å", "replaces_atom": 87, "counts_as_the_interface": true, "energy_eV": {"r2SCAN": 0.0, "HSE06": 0.0}, "band_offset_shift_eV": {"r2SCAN": null, "HSE06": null}}, {"relaxed_in": "r2SCAN", "place": "the interior of Al₀.₂₅Ga₀.₇₅As", "sort": "in place of Ga", "height_over_the_boundary_A": 11.3, "neighbours": "4 As at 2.53 Å", "replaces_atom": 109, "counts_as_the_interface": false, "energy_eV": {"r2SCAN": 0.01, "HSE06": 0.01}}, {"relaxed_in": "r2SCAN", "place": "the interior of Al₀.₂₅Ga₀.₇₅As", "sort": "in place of Al", "height_over_the_boundary_A": 14.2, "neighbours": "4 As at 2.53 Å", "replaces_atom": 117, "counts_as_the_interface": false, "energy_eV": {"r2SCAN": 0.08}}], "change_in_an_electrons_potential_energy": {"about": "In r²SCAN, with the dopant on that lowest site: the median over the other atoms in slices of 4 Å, against the deep atoms of GaAs.", "height_over_the_boundary_A": [-26, -22, -18, -14, -10, -6, -1, 2, 6, 10, 14, 18, 22, 26, 28], "eV": [0.01, 0.01, 0.01, 0.0, -0.01, -0.02, -0.07, -0.1, -0.09, -0.02, -0.01, 0.0, 0.0, 0.01, 0.01]}, "why_null": ["For r²SCAN's shift, HSE06's shift, the lower density's shift and a shift in sites: the doped cell has a partly filled band or bent bands, so that the shift depends on where it's read."], "structures": {"about": "Cartesian positions in Å, both relaxed in r²SCAN. The doped one has the lowest site at the interface, and began from PET-MAD's relaxed structure. Atoms count from 1.", "cell": [[8.0147, 0.0, 0.0], [0.0, 8.0147, 0.0], [0.0, 0.0, 56.6979]], "boundary_z": 27.62, "clean": ["As 4.007 2.005 0.701", "As -0.001 6.013 0.701", "As 4.007 6.010 0.701", "As -0.001 2.002 0.701", "Ga -0.001 0.000 2.118", "Ga 4.007 4.007 2.118", "Ga 4.007 0.000 2.116", "Ga 0.000 4.007 2.116", "As 2.004 0.000 3.534", "As 6.011 4.007 3.534", "As 6.010 0.000 3.534", "As 2.003 4.007 3.534", "Ga 2.004 2.003 4.951", "Ga 6.011 6.011 4.951", "Ga 2.004 6.011 4.951", "Ga 6.011 2.004 4.951", "As 4.008 2.003 6.367", "As 0.000 6.011 6.368", "As 4.007 6.010 6.368", "As 0.000 2.003 6.367", "Ga 0.000 0.000 7.784", "Ga 4.007 4.007 7.784", "Ga 4.007 0.000 7.784", "Ga 0.000 4.007 7.784", "As 2.004 0.000 9.201", "As 6.011 4.007 9.201", "As 6.011 0.000 9.201", "As 2.004 4.007 9.201", "Ga 2.004 2.003 10.618", "Ga 6.011 6.011 10.618", "Ga 2.003 6.011 10.618", "Ga 6.011 2.004 10.618", "As 4.007 2.004 12.035", "As 0.000 6.011 12.035", "As 4.007 6.011 12.035", "As 0.000 2.004 12.034", "Ga -0.001 0.000 13.451", "Ga 4.007 4.008 13.451", "Ga 4.007 0.000 13.452", "Ga -0.001 4.007 13.451", "As 2.003 0.001 14.868", "As 6.010 4.008 14.868", "As 6.010 0.001 14.868", "As 2.003 4.008 14.868", "Ga 2.003 2.004 16.284", "Ga 6.010 6.012 16.285", "Ga 2.003 6.012 16.285", "Ga 6.010 2.005 16.284", "As 4.006 2.004 17.701", "As -0.001 6.012 17.701", "As 4.006 6.012 17.701", "As -0.001 2.005 17.701", "Ga -0.001 0.001 19.118", "Ga 4.006 4.008 19.118", "Ga 4.006 0.001 19.119", "Ga -0.001 4.008 19.118", "As 2.002 0.001 20.535", "As 6.009 4.008 20.535", "As 6.009 0.001 20.535", "As 2.002 4.008 20.535", "Ga 2.002 2.004 21.952", "Ga 6.009 6.011 21.952", "Ga 2.002 6.012 21.952", "Ga 6.010 2.004 21.952", "As 4.006 2.004 23.368", "As -0.002 6.011 23.368", "As 4.005 6.012 23.368", "As -0.002 2.005 23.368", "Ga -0.001 0.001 24.784", "Ga 4.006 4.008 24.784", "Ga 4.006 0.000 24.786", "Ga -0.001 4.008 24.786", "As 2.001 0.000 26.201", "As 6.008 4.007 26.201", "As 6.011 0.000 26.201", "As 2.004 4.007 26.201", "Ga 2.003 2.003 27.618", "Ga 6.010 6.011 27.618", "Ga 2.003 6.011 27.618", "Ga 6.010 2.003 27.618", "As 4.007 2.003 29.037", "As 0.000 6.011 29.037", "As 4.007 6.011 29.037", "As -0.001 2.003 29.037", "Al 0.000 0.000 30.454", "Al 4.008 4.007 30.453", "Ga 4.007 0.000 30.456", "Ga -0.001 4.007 30.456", "As 2.001 -0.001 31.872", "As 6.009 4.006 31.872", "As 6.013 -0.001 31.872", "As 2.006 4.006 31.872", "Ga 2.004 2.003 33.291", "Ga 6.011 6.010 33.291", "Ga 2.004 6.010 33.291", "Ga 6.011 2.003 33.291", "As 4.008 2.004 34.710", "As 0.000 6.012 34.710", "As 4.008 6.009 34.710", "As 0.000 2.002 34.710", "Al 0.000 0.000 36.127", "Al 4.007 4.007 36.127", "Ga 4.007 0.000 36.127", "Ga 0.000 4.007 36.127", "As 2.003 0.000 37.544", "As 6.010 4.007 37.545", "As 6.013 0.000 37.544", "As 2.006 4.007 37.544", "Ga 2.004 2.004 38.964", "Ga 6.011 6.011 38.964", "Ga 2.004 6.011 38.964", "Ga 6.011 2.003 38.964", "As 4.008 2.005 40.383", "As 0.000 6.013 40.383", "As 4.008 6.010 40.383", "As 0.000 2.002 40.383", "Al 0.000 0.000 41.800", "Al 4.007 4.008 41.800", "Ga 4.007 0.000 41.800", "Ga -0.001 4.007 41.800", "As 2.002 0.001 43.217", "As 6.009 4.008 43.217", "As 6.012 0.001 43.217", "As 2.005 4.008 43.217", "Ga 2.003 2.004 44.636", "Ga 6.010 6.011 44.637", "Ga 2.003 6.012 44.636", "Ga 6.010 2.004 44.636", "As 4.006 2.006 46.056", "As -0.001 6.013 46.056", "As 4.006 6.010 46.055", "As -0.001 2.003 46.055", "Al -0.001 0.000 47.473", "Al 4.006 4.008 47.473", "Ga 4.006 0.001 47.472", "Ga -0.001 4.008 47.472", "As 2.001 0.001 48.890", "As 6.008 4.008 48.890", "As 6.011 0.001 48.890", "As 2.003 4.008 48.890", "Ga 2.002 2.005 50.309", "Ga 6.010 6.012 50.309", "Ga 2.002 6.012 50.309", "Ga 6.010 2.004 50.309", "As 4.006 2.007 51.728", "As -0.001 6.014 51.728", "As 4.006 6.010 51.728", "As -0.001 2.002 51.728", "Al -0.001 0.001 53.147", "Al 4.006 4.008 53.147", "Ga 4.006 0.001 53.144", "Ga -0.001 4.008 53.144", "As 2.003 0.000 54.563", "As 6.010 4.008 54.563", "As 6.010 0.001 54.563", "As 2.003 4.007 54.563", "Ga 2.003 2.004 55.982", "Ga 6.010 6.011 55.982", "Ga 2.003 6.011 55.982", "Ga 6.011 2.004 55.982"], "doped": ["As 4.001 1.995 0.712", "As -0.006 6.002 0.712", "As 4.001 5.999 0.712", "As -0.006 1.992 0.712", "Ga -0.007 -0.010 2.128", "Ga 4.000 3.997 2.127", "Ga 4.000 -0.010 2.125", "Ga -0.007 3.997 2.125", "As 1.997 -0.010 3.542", "As 6.004 3.997 3.541", "As 6.003 -0.010 3.542", "As 1.996 3.997 3.541", "Ga 1.996 1.993 4.957", "Ga 6.003 6.001 4.957", "Ga 1.996 6.001 4.957", "Ga 6.003 1.993 4.957", "As 3.999 1.993 6.372", "As -0.008 6.000 6.372", "As 3.999 6.000 6.372", "As -0.008 1.993 6.372", "Ga -0.009 -0.011 7.787", "Ga 3.999 3.997 7.787", "Ga 3.999 -0.011 7.786", "Ga -0.009 3.997 7.787", "As 1.995 -0.011 9.202", "As 6.002 3.997 9.202", "As 6.002 -0.011 9.202", "As 1.995 3.997 9.202", "Ga 1.994 1.993 10.617", "Ga 6.001 6.000 10.617", "Ga 1.994 6.000 10.617", "Ga 6.001 1.993 10.617", "As 3.998 1.992 12.033", "As -0.010 6.000 12.032", "As 3.998 6.000 12.033", "As -0.010 1.992 12.032", "Ga -0.010 -0.011 13.448", "Ga 3.997 3.996 13.447", "Ga 3.997 -0.011 13.449", "Ga -0.010 3.996 13.446", "As 1.993 -0.011 14.864", "As 6.001 3.996 14.861", "As 6.001 -0.011 14.864", "As 1.993 3.996 14.861", "Ga 1.992 1.994 16.278", "Ga 6.001 5.999 16.278", "Ga 1.992 5.999 16.278", "Ga 6.001 1.993 16.278", "As 3.996 1.994 17.691", "As -0.011 5.998 17.695", "As 3.997 5.997 17.691", "As -0.011 1.993 17.695", "Ga -0.011 -0.012 19.108", "Ga 3.996 3.996 19.110", "Ga 3.996 -0.012 19.100", "Ga -0.011 3.996 19.112", "As 1.997 -0.012 20.518", "As 5.999 3.995 20.528", "As 5.996 -0.012 20.518", "As 1.994 3.995 20.528", "Ga 1.995 1.987 21.938", "Ga 5.998 6.003 21.938", "Ga 1.996 6.003 21.938", "Ga 5.997 1.987 21.938", "As 3.997 1.990 23.360", "As -0.011 6.006 23.346", "As 3.997 5.999 23.360", "As -0.011 1.983 23.346", "Ga -0.010 -0.013 24.772", "Ga 3.998 3.994 24.776", "Ga 3.997 -0.013 24.779", "Ga -0.011 3.994 24.746", "As 1.992 -0.014 26.197", "As 6.011 3.994 26.177", "As 6.003 -0.013 26.198", "As 1.983 3.994 26.176", "Ga 1.983 2.000 27.600", "Ga 6.014 5.988 27.601", "Ga 1.983 5.987 27.600", "Ga 6.014 2.000 27.602", "As 3.998 2.046 28.999", "As -0.009 5.994 29.039", "As 3.998 5.942 28.999", "As -0.008 1.993 29.039", "Al -0.006 -0.014 30.451", "Al 4.000 3.994 30.470", "Ge 4.002 -0.014 30.470", "Ga -0.007 3.993 30.464", "As 1.933 -0.013 31.927", "As 6.005 3.994 31.885", "As 6.071 -0.013 31.929", "As 1.996 3.994 31.885", "Ga 1.987 2.002 33.325", "Ga 6.018 5.985 33.326", "Ga 1.987 5.985 33.324", "Ga 6.018 2.003 33.326", "As 4.002 1.992 34.729", "As -0.004 5.986 34.753", "As 4.002 5.996 34.729", "As -0.004 2.002 34.753", "Al -0.004 -0.013 36.151", "Al 4.004 3.994 36.154", "Ga 4.003 -0.013 36.152", "Ga -0.003 3.995 36.187", "As 1.999 -0.013 37.569", "As 5.997 3.995 37.583", "As 6.008 -0.013 37.569", "As 2.012 3.995 37.584", "Ga 2.006 1.989 38.994", "Ga 6.003 6.001 38.994", "Ga 2.006 6.001 38.994", "Ga 6.003 1.989 38.994", "As 4.005 1.989 40.417", "As -0.003 6.002 40.407", "As 4.005 6.002 40.417", "As -0.003 1.989 40.407", "Al -0.003 -0.012 41.825", "Al 4.005 3.996 41.827", "Ga 4.005 -0.011 41.835", "Ga -0.003 3.996 41.823", "As 1.997 -0.011 43.245", "As 6.008 3.996 43.241", "As 6.013 -0.011 43.245", "As 2.001 3.996 43.241", "Ga 1.999 1.994 44.661", "Ga 6.009 5.999 44.661", "Ga 1.999 5.999 44.661", "Ga 6.009 1.994 44.661", "As 4.004 1.995 46.077", "As -0.003 6.001 46.080", "As 4.004 5.998 46.077", "As -0.003 1.992 46.080", "Al -0.004 -0.011 47.494", "Al 4.004 3.997 47.494", "Ga 4.004 -0.011 47.492", "Ga -0.004 3.997 47.495", "As 1.999 -0.010 48.909", "As 6.005 3.997 48.910", "As 6.008 -0.010 48.909", "As 2.002 3.997 48.910", "Ga 2.000 1.993 50.327", "Ga 6.006 6.001 50.327", "Ga 2.000 6.001 50.327", "Ga 6.006 1.993 50.327", "As 4.003 1.996 51.745", "As -0.005 6.003 51.745", "As 4.003 5.999 51.746", "As -0.005 1.991 51.745", "Al -0.005 -0.010 53.162", "Al 4.002 3.997 53.162", "Ga 4.002 -0.010 53.160", "Ga -0.005 3.997 53.159", "As 1.998 -0.010 54.577", "As 6.006 3.997 54.577", "As 6.006 -0.010 54.577", "As 1.998 3.997 54.577", "Ga 1.997 1.993 55.994", "Ga 6.005 6.001 55.994", "Ga 1.997 6.001 55.994", "Ga 6.005 1.993 55.994"]}, "run_times": ["r²SCAN relaxation in our DFT code, 21 runs (160 atoms): 256 to 694 s each on 16 vCPUs (AMD EPYC).", "search of the dopant's sites with the learned potential PET-MAD (160 atoms): 158 s on 16 vCPUs (AMD EPYC).", "r²SCAN single point in our DFT code, 12 runs (2 to 160 atoms): 5 to 154 s each on 16 vCPUs (AMD EPYC, Intel Xeon).", "r²SCAN single point in our DFT code, 17 runs (160 atoms): 206 to 615 s each on 32 vCPUs (AMD EPYC).", "HSE06 single point in our DFT code, 10 runs (160 atoms): 146 to 220 s each on 32 vCPUs (AMD EPYC).", "r²SCAN relaxation in our DFT code, 4 runs (320 atoms): 217 to 457 s each on 32 vCPUs (AMD EPYC).", "r²SCAN single point in our DFT code, 4 runs (320 atoms): 337 to 751 s each on 60 vCPUs (AMD EPYC).", "r²SCAN band edges of a bulk crystal in our DFT code, 4 runs (2 to 8 atoms): 2 to 15 s each on 16 vCPUs (AMD EPYC).", "HSE06 band edges of a bulk crystal in our DFT code, 2 runs (2 to 8 atoms): 8 to 34 s each on 16 vCPUs (AMD EPYC)."]}